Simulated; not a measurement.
{"formula": "HfCo3P2", "space_group": "C2/m", "property": "Bader charges", "method": {"name": "r²SCAN, with Bader's analysis of the density", "program": "our DFT code", "known_error": "In our tests on over 100 crystals, our DFT code's and VASP's mean charges of an element differed by 0.01 e in the median, and by about 0.3 e at most, in perchlorates, where our DFT code's match a calculation with all the electrons."}, "notes": ["Sites are numbered by element in the order of the structure's list, and are given only where an element's atoms differ by 0.05 e or more.", "A Bader charge is not an oxidation state: in a salt it's usually smaller, and in an alloy it also counts how the atoms share the space.", "Our own script averages the atoms' charges, and gives any maximum of the density on a bond between two like atoms of a non-metal or metalloid to those atoms.", "Electrons between the atoms, as in an electride, count as an atom's unless the density has a maximum there.", "The values leave out spin–orbit coupling.", "The remaining notes are on the crystal's structure and ground state.", "r²SCAN puts the magnetic metals Cr, Fe and Co too low in energy beside many of their compounds, so one that has been made can seem unstable, most of all where that element is among its competing phases.", "r²SCAN can give a metal moments that are too large, or that the real one lacks, and can choose the wrong order."], "caution": "The crystal's structure or ground state is in some doubt; see the notes after the results.", "values": {"mean_charges_e": {"Hf": 1.83, "Co": -0.07, "P": -0.82}, "charges_of_unlike_sites_e": {"P1": -0.82, "P2": -0.72, "P3": -0.9}, "mean_basin_volumes_Å3": {"Hf": 12.4, "Co": 10.6, "P": 14.0}}, "structure": {"cell": {"a": 14.485, "b": 3.552, "c": 8.826, "beta": 107.68}, "sites": [["Hf", "2a", 0, 0, 0], ["Hf", "4i", 0.1531, 0, 0.6904], ["Co", "2d", 0, 0.5, 0.5], ["Co", "4i", 0.0411, 0, 0.3322], ["Co", "4i", 0.2185, 0, 0.391], ["Co", "4i", 0.3217, 0, 0.0375], ["Co", "4i", 0.3799, 0, 0.7981], ["P", "4i", 0.1991, 0, 0.1329], ["P", "4i", 0.3612, 0, 0.5464], ["P", "4i", 0.4614, 0, 0.2178]], "relaxed_in": "r²SCAN", "starting_structure": "a calculated one from the Alexandria database"}, "ground_state": {"method": "r²SCAN", "program": "our DFT code", "energy_above_hull_meV_per_atom": 38, "magnetic_order": "ferromagnetic", "kind_of_order_is_decided_in_this_method": false}, "notes_on_the_results": {"notes": ["The remaining notes are on the crystal's structure and ground state.", "The magnetic order is undecided, since the lowest states are too close to rank with confidence."]}, "run_times": {"this_property": ["Our DFT code, r²SCAN single point with Bader charges (18 atoms, 480 k-points, spin-polarised): 2.5 min on 16 vCPUs (AMD EPYC)."]}}